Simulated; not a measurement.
{"formula": "Mg3P2", "space_group": "Ia-3", "property": "point defect", "of": {"defect": "C on P's site", "site": ["P", "8a", 0, 0, 0]}, "method": {"name": "r²SCAN supercell at one k-point, searched from several starting structures in PBEsol, corrected for its size, and set against HSE06's band edges", "program": "VASP 6.6.1, with our DFT code for the band edges and the permittivity, and pydefect 0.10.1 for the correction", "known_error": "Twenty-four acceptors' levels were 0.26 eV from measured ones on average, and mostly too deep, and localised holes were up to 0.8 eV too deep; formation energies were 0.5 eV off for Schottky and Frenkel pairs, nearly all in halides, and a like calculation of neutral oxygen vacancies was 0.8 eV off."}, "notes": ["Aligned by the mean electrostatic potential, HSE06's valence-band top lies 0.31 eV below r²SCAN's, and its conduction-band bottom 0.03 eV below r²SCAN's, whose gap is 1.97 eV with the supercell's settings. Unless it is said below, a deep level stays put while those edges move, so its depth changes by that edge's shift.", "Only the nearest neighbours are listed, so longer bonds may be left out.", "The remaining notes are on the crystal's structure and ground state.", "The gap in r²SCAN is typically 20 to 30% too narrow, by our tests."], "caution": "Some of these results are doubtful; see the notes after them.", "values": {"host_band_gap_eV": 2.24, "stable_charges": [0, -1], "further_charges_may_be_stable": true, "transition_levels": [{"charges": "0/-1", "above_valence_band_eV": 0.54, "below_conduction_band_eV": 1.71}], "formation_energy_with_fermi_level_at_valence_band_top_eV": {"0": 2.2, "-1": 2.74}, "formation_energy_with_fermi_level_in_mid_gap_eV": 1.62, "growth_for_these_energies": {"favours_the_defect": "most", "chemical_potentials_from_elements_at_0_K_eV": {"C": 0.0, "P": -2.06}, "in_equilibrium_with": ["elemental C", "elemental Mg"]}, "unpaired_electrons": {"0": 1, "-1": 0}}, "structure": {"cell": {"a": 12.011}, "sites": [["Mg", "48e", 0.1038, 0.1362, 0.6299], ["P", "8a", 0, 0, 0], ["P", "24d", 0.2737, 0, 0.25]], "relaxed_in": "r²SCAN", "starting_structure": "a measured one from the Crystallography Open Database"}, "ground_state": {"method": "r²SCAN", "program": "our DFT code", "energy_above_hull_meV_per_atom": 0, "magnetic_order": "none"}, "notes_on_the_results": {"notes": ["Charges from +1 to −1 were calculated, in a supercell of 80 atoms whose images lie 12.0 Å apart. There, at one mean-value k-point, away from Γ, VASP relaxed ten defect structures with PBEsol, and then, with r²SCAN, the best at each charge that the defect held. A relaxation stops, often at its first step in the second functional, once it is predicted to gain under 4 meV more in the first or 8 meV in the second, and that gain is counted. One that runs out of steps may have up to 50 meV left. The size correction (after Kumagai and Oba) uses a static permittivity of 11.0. Of two sites it is on the one that is lowest at a charge of −1, by 0.10 eV in PBEsol. Its other charges were started only there, and on another site its levels may differ.", "At the level (0/−1) the hole is localised on a single C (one with 6 Mg neighbours), though it is at the point of spreading. Its energy is taken from the orbital that it empties, in the distorted cell with that orbital filled, since r²SCAN would spread it out, and moves with the valence-band top from r²SCAN to HSE06. In our tests holes that spread this far over their neighbours came out 0.2 to 0.3 eV too deep in a cell of the usual size. It isn't known whether the defect can turn positive, since no starting structure put a second hole into the first one's distortion.", "At a charge of −1, it has 6 Mg at 2.27 Å, where P had 6 Mg at 2.58 Å. At a charge of 0 the defect has the localised hole. 36% of its orbital is on one C, with 22% in all on two P nearby. The C's 6 bonds to Mg, of 2.27 Å, lengthen by 0.05 Å.", "The following capture's numbers are only for information, and aren't settled, since the carrier is loosely trapped, and in GaN such a one's emission came out 0.8 eV too low. At a charge of 0 the defect can capture an electron from the conduction-band bottom, which frees 1.71 eV. The atoms then move, by 1.1 amu^½ Å in mass-weighted distance, and give 0.24 eV to phonons, so the emission peaks at 1.47 eV. Of that relaxation, 0.09 eV is the correction for the cell's size, mostly for the ions' polarisation beyond it. The motion and its forces are only those within the cell. By the forces that set off that motion, the phonons' mean energy is 42 meV, and so the Huang–Rhys factor is 5.7. That makes the band 0.24 eV wide at half its height in the cold, and 0.29 eV at 300 K. The two states' parabolas cross 2.2 eV up, which is the classical barrier to capture without light. Any error in HSE06's gap passes into these energies."]}, "run_times": {"this_property": ["Our DFT code, r²SCAN single point (40 atoms, 3×3×3 k-mesh): 14 s on 4 vCPUs (AMD EPYC).", "Our DFT code, HSE06 single point (40 atoms, 3×3×3 k-mesh): 93 s on 32 vCPUs (AMD EPYC).", "Our DFT code, r²SCAN single point with band energies (40 atoms, 3×3×3 k-mesh, bands at 4 k-points): 8 s on 16 vCPUs (AMD EPYC).", "Our DFT code, r²SCAN DFPT Γ-point phonons, permittivity and Born charges with their ground state (40 atoms, 3×3×3 k-mesh, further k-points of its own for the field's response): 2.4 min on 16 vCPUs (AMD EPYC).", "pydefect, finite-size charge corrections, 17 runs: 2 to 4 s each on 4 vCPUs (AMD EPYC), summing to 50 s.", "Its runs, timed or not, include those on the perfect crystal, and any on an element, but not those behind its hull of competing phases."]}}